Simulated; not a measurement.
{"formula": "Ti2CrCoIr2Ga2", "space_group": "P-4m2", "property": "plasma frequency and Fermi velocity", "method": {"name": "r²SCAN", "program": "The DFT code and BoltzTraP2 26.3.1", "known_error": "In our tests on 28 metals, its plasma frequencies missed the measured ones by 13% in the median and were mostly too high, most of all in the magnets Fe and FeSn, at 1.7 and 2.6 times the measured."}, "notes": ["BoltzTraP2 interpolated the bands from 432 irreducible k-points. The sums over the Fermi surface are at 300 K, without spin–orbit coupling. The plasma frequency is Drude's, unscreened. All electrons are taken to have one mean free path λ, which isn't calculated. Correlations that make electrons heavier are left out.", "These are the figures of the magnetic order that is given, and can change much with that order.", "The remaining notes are on the crystal's structure and ground state.", "r²SCAN can give a metal moments that are too large, or that the real one lacks, and can choose the wrong order."], "caution": "Some of these results are doubtful; see the notes after them.", "values": {"plasma_frequency_eV": 1.0, "rms_fermi_velocity_1e5_m_per_s": 1.91, "resistivity_times_mean_free_path_1e-16_ohm_m2": 102, "lowest_plasma_frequency_eV": 0.96, "highest_plasma_frequency_eV": 1.07, "resistivity_times_mean_free_path_along_best_axis_1e-16_ohm_m2": 97.9, "resistivity_times_mean_free_path_along_worst_axis_1e-16_ohm_m2": 105, "spin_polarisation_of_current_percent": -90}, "structure": {"cell": {"a": 4.265, "c": 6.093}, "sites": [["Ti", "2g", 0, 0.5, 0.258], ["Cr", "1a", 0, 0, 0], ["Co", "1c", 0.5, 0.5, 0.5], ["Ir", "1b", 0.5, 0.5, 0], ["Ir", "1d", 0, 0, 0.5], ["Ga", "2g", 0, 0.5, 0.7418]], "relaxed_in": "r²SCAN", "starting_structure": "a calculated one from the Open Quantum Materials Database"}, "ground_state": {"method": "r²SCAN", "program": "dft", "energy_above_hull_meV_per_atom": 0, "magnetic_order": "ferrimagnetic"}, "notes_on_the_results": {"notes": ["The plasma frequency is 0.96 eV in the ab plane and 1.07 along c, with a root mean square of 1.00.", "The resistivity times λ is 105 × 10⁻¹⁶ Ω m² in the ab plane and 97.9 along c, with a harmonic mean of 102.", "The mean plasma frequency is 0.22 eV for the majority spin and 0.97 eV for the minority spin, which add in squares. In these sums the two spins have 0.00 and 0.14 states per eV and atom. With one relaxation time, the current's spin polarisation is 90%, in favour of the minority spin.", "In this method it has few carriers, whose number rests on a slight overlap of the bands, so these figures are only rough."]}, "run_times": {"this_property": ["r²SCAN single point with band energies, 5 runs (8 atoms, 768 k-points, spin-polarised): from 18 s (bands at 75 k-points) to 37 s (bands at 320 k-points) on 16 vCPUs (AMD EPYC), summing to 2.4 min.", "BoltzTraP2, band interpolation and Boltzmann transport, 3 runs (8 atoms, 9 bands): from 3 s (75 irreducible k-points) to 5 s (432 irreducible k-points) on 4 vCPUs (Intel Xeon), summing to 12 s.", "Together these used 39 vCPU-minutes."]}}